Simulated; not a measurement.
{"formula": "Ba2BiSb2", "space_group": "Immm", "property": "Bader charges", "method": {"name": "r²SCAN+rVV10, with Bader's analysis of the density", "program": "our DFT code", "known_error": "In our tests on over 100 crystals, our DFT code's and VASP's mean charges of an element differed by 0.01 e in the median, and by about 0.3 e at most, in perchlorates, where our DFT code's match a calculation with all the electrons."}, "notes": ["A Bader charge is not an oxidation state: in a salt it's usually smaller, and in an alloy it also counts how the atoms share the space.", "Our own script averages the atoms' charges, and gives any maximum of the density on a bond between two like atoms of a non-metal or metalloid to those atoms.", "Electrons between the atoms, as in an electride, count as an atom's unless the density has a maximum there.", "The values leave out spin–orbit coupling."], "structure": {"cell": {"a": 4.771, "b": 7.622, "c": 10.057}, "sites": [["Ba", "4i", 0, 0, 0.2796], ["Bi", "2b", 0, 0.5, 0.5], ["Sb", "4g", 0, 0.2982, 0]], "relaxed_in": "r²SCAN+rVV10", "starting_structure": "a measured one from the Crystallography Open Database"}, "values": {"mean_charges_e": {"Ba": 1.26, "Bi": -0.44, "Sb": -1.04}, "mean_basin_volumes_Å3": {"Ba": 29.6, "Bi": 40.4, "Sb": 41.6}}, "ground_state": {"method": "r²SCAN+rVV10", "program": "our DFT code", "energy_above_hull_meV_per_atom": 0, "magnetic_order": "none"}, "run_times": {"this_property": ["Our DFT code, r²SCAN+rVV10 single point with Bader charges (5 atoms, 540 k-points): 12 s on 4 vCPUs (AMD EPYC)."]}}